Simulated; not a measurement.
{"formula": "LaSbOSe2", "space_group": "P4/nmm", "property": "Mössbauer parameters", "of": {"nucleus": "121Sb"}, "method": {"name": "r²SCAN+rVV10", "program": "dft", "known_error": "These runs use's own PAW data, which differ from the ground state's."}, "notes": ["The parameters are for atoms at rest. Velocities are for the γ ray of 37.13 keV. The coupling is eQVzz, for the ground level's tabulated quadrupole moment Q of −543 mb (Stone, IAEA, INDC(NDS)-0833, 2021).", "Spin–orbit coupling is left out, which can move the gradients at and beside Sb. In our tests it moved some heavy elements' by next to nothing, and Bi's in Bi₂Se₃ by over half.", "The remaining notes are on the crystal's structure and ground state.", "The ground state's two gaps alone don't show whether spin–orbit coupling has inverted the bands."], "caution": "The crystal's structure or ground state is in some doubt; see the notes after the results.", "values": {"sites": {"Sb": {"isomer_shift_mm_per_s": -5.68, "quadrupole_coupling_mm_per_s": 7.77, "Vzz_1e21_V_per_m2": -17.7, "asymmetry": 0, "Vzz_axis": "along c (towards a neighbouring Se)"}}}, "structure": {"origin_choice": 2, "cell": {"a": 4.074, "c": 14.41}, "sites": [["La", "2c", 0.25, 0.25, 0.0857], ["Sb", "2c", 0.25, 0.25, 0.632], ["O", "2a", 0.75, 0.25, 0], ["Se", "2c", 0.25, 0.25, 0.3903], ["Se", "2c", 0.25, 0.25, 0.8077]], "relaxed_in": "r²SCAN+rVV10", "starting_structure": "a calculated one, made by putting other elements into a structure from the Materials Project or the Crystallography Open Database and relaxing it with the learned potential PET-OMat"}, "ground_state": {"method": "r²SCAN+rVV10", "program": "dft", "energy_above_hull_meV_per_atom": 0, "magnetic_order": "none"}, "notes_on_the_results": {"notes": ["By Löwdin's projections in the DFT code, Sb's valence shell holds 1.85 s and 2.50 p electrons, of which the p orbital along the axis of Vzz holds 0.87 electrons, and the two across it 0.82 each on average. These counts move charge from anions to cations, so they compare only between sites with like neighbours, and to about 0.03 electron. In our tests an imbalance of under 0.2 electron followed the gradient poorly. In a few test crystals an s electron was worth about −19 mm/s of shift, and a p electron +1.", "The isomer shift is against InSb, from the density at the nucleus by a straight line that is fitted to the measured shifts of 16 sites. How well it ranks similar crystals hasn't been tested.", "The remaining notes are on the crystal's structure and ground state.", "The ground state's bands, in r²SCAN+rVV10, touch or overlap only slightly, and that functional can close a real gap."]}, "run_times": {"this_property": ["r²SCAN+rVV10 single point with electric field gradients (10 atoms, 1,568 k-points): 2.6 min on 4 vCPUs (Intel Xeon).", "r²SCAN+rVV10 single point with electric field gradients on a coarser k-mesh as a check (10 atoms, 726 k-points): 38 s on 4 vCPUs (Intel Xeon).", "r²SCAN+rVV10 single point (10 atoms, 243 k-points): 22 s on 4 vCPUs (AMD EPYC).", "Together these used 15 vCPU-minutes."]}}